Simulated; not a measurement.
{"formula": "AgPtCl2F4", "space_group": "C2/m", "property": "phonon spectrum", "method": {"name": "harmonic phonons by finite displacements in r²SCAN", "program": "Our DFT code for the forces and phonopy 4.13 for the interpolation, with our own scripts for the force constants and sums", "known_error": "In our tests of r²SCAN, 11 of 136 crystals with a measured structure had an imaginary mode, and in 7 crystals whose lowest mode was at 20i to 73i cm⁻¹, VASP's lay within 9 cm⁻¹ of it."}, "notes": ["The force constants are from frozen waves at 6 distinct wavevectors, on a superlattice that is at least 9 Å across. The softest waves were calculated again with more k-points.", "The electrons are smeared by 0.15 eV, which weakens any anomaly that comes from the Fermi surface.", "The zone's boundary is listed only where a wave doubles the cell.", "The k-points can move a metal's low modes far: in our tests a denser mesh raised one by half in one metal, and made a large imaginary one real in another.", "The spectrum is that of this magnetic state, and weak moments that the real metal lacks could hide an instability.", "The dispersion's lines are in the reciprocal axes of the conventional cell, and run from Γ up to the wave that doubles the primitive cell. A point with * is interpolated, which is least sure for the lowest branches, and can make a real mode imaginary. On a superlattice under 10 Å across, a low mode with * can be off by half or more, as one was in our test of HfVGe.", "A negative frequency is an imaginary one.", "Wavevectors q are in the reciprocal axes of the conventional cell.", "The values leave out spin–orbit coupling.", "The remaining notes are on the crystal's structure and ground state.", "Without a U, r²SCAN can turn an insulating oxide or halide with moments into a metal.", "r²SCAN can give a metal moments that are too large, or that the real one lacks, and can choose the wrong order."], "caution": "Some of these results are doubtful; see the notes after them.", "structure": {"cell": {"a": 9.228, "b": 6.521, "c": 4.967, "beta": 119.1}, "sites": [["Ag", "2a", 0, 0, 0], ["Pt", "2d", 0, 0.5, 0.5], ["Cl", "4i", 0.2533, 0, 0.5067], ["F", "8j", 0.0813, 0.2853, 0.8117]], "relaxed_in": "r²SCAN", "starting_structure": "a calculated one, made by putting other elements into a structure from the Materials Project or the Crystallography Open Database and relaxing it with the learned potential PET-OMat"}, "values": {"has_imaginary_modes": true, "most_imaginary_frequency_cm-1": -20, "most_imaginary_at": "q = (0, 0, 1/2)", "highest_frequency_cm-1": 566, "optical_frequencies_at_gamma_cm-1": [44, 91, 112, 116, 152, 156, 157, 188, 220, 224, 227, 242, 256, 262, 280, 321, 331, 539, 542, 546, 555], "frequencies_at_zone_boundary_cm-1": {"q = (0, 0, 1/2)": [-20, 54, 58, 66, 80, 90, 112, 136, 157, 168, 191, 208, 224, 228, 239, 239, 266, 289, 318, 333, 525, 544, 555, 558], "q = (1/2, 1/2, 0)": [22, 36, 64, 68, 85, 87, 104, 136, 170, 174, 202, 206, 210, 228, 241, 246, 258, 277, 322, 336, 512, 550, 550, 555], "q = (1, 0, 0)": [39, 46, 53, 64, 79, 83, 118, 130, 144, 183, 185, 212, 215, 225, 240, 255, 274, 279, 325, 338, 535, 543, 555, 564], "q = (1/2, 1/2, 1/2)": [42, 49, 66, 80, 105, 112, 116, 127, 136, 171, 172, 211, 222, 222, 228, 258, 264, 288, 324, 334, 530, 548, 552, 561], "q = (1, 0, 1/2)": [56, 57, 59, 71, 76, 87, 90, 126, 155, 196, 202, 209, 225, 227, 243, 250, 252, 271, 328, 337, 516, 539, 548, 559]}, "dispersion_cm-1": {"(ζ, 0, 0)": {"ζ = 0": [0, 0, 0, 44, 91, 112, 116, 152, 156, 157, 188, 220, 224, 227, 242, 256, 262, 280, 321, 331, 539, 542, 546, 555], "ζ = 1/4*": [-11, -3, 32, 46, 83, 105, 111, 141, 167, 168, 191, 216, 222, 226, 242, 252, 265, 279, 321, 333, 535, 538, 546, 554], "ζ = 1/3*": [-12, 9, 43, 47, 77, 101, 110, 138, 171, 171, 194, 212, 221, 227, 242, 249, 266, 279, 321, 334, 533, 536, 546, 554], "ζ = 1/2*": [11, 24, 49, 62, 67, 95, 103, 133, 174, 177, 194, 208, 218, 231, 241, 244, 269, 278, 322, 337, 530, 535, 547, 555], "ζ = 3/4*": [33, 42, 51, 57, 85, 88, 101, 130, 161, 182, 186, 212, 214, 229, 240, 249, 272, 279, 324, 338, 533, 539, 552, 561], "ζ = 1": [39, 46, 53, 64, 79, 83, 118, 130, 144, 183, 185, 212, 215, 225, 240, 255, 274, 279, 325, 338, 535, 543, 555, 564]}, "(0, ζ, 0)": {"ζ = 0": [0, 0, 0, 44, 91, 112, 116, 152, 156, 157, 188, 220, 224, 227, 242, 256, 262, 280, 321, 331, 539, 542, 546, 555], "ζ = 1/4*": [-13, 24, 48, 51, 88, 111, 115, 149, 154, 159, 190, 215, 221, 228, 243, 255, 260, 278, 322, 331, 524, 550, 554, 555], "ζ = 1/2*": [18, 36, 54, 80, 89, 98, 115, 134, 155, 171, 192, 206, 215, 227, 242, 255, 262, 276, 324, 333, 517, 552, 559, 560], "ζ = 3/4*": [37, 46, 62, 69, 70, 101, 117, 119, 150, 186, 191, 201, 214, 225, 240, 255, 270, 278, 325, 336, 526, 547, 559, 563], "ζ = 1": [39, 46, 53, 64, 79, 83, 118, 130, 144, 183, 185, 212, 215, 225, 240, 255, 274, 279, 325, 338, 535, 543, 555, 564]}, "(0, 0, ζ)": {"ζ = 0": [0, 0, 0, 44, 91, 112, 116, 152, 156, 157, 188, 220, 224, 227, 242, 256, 262, 280, 321, 331, 539, 542, 546, 555], "ζ = 1/8*": [-8, 20, 24, 48, 88, 110, 112, 149, 159, 160, 187, 219, 223, 226, 242, 255, 262, 281, 320, 331, 536, 541, 548, 556], "ζ = 1/4*": [-14, 40, 45, 56, 79, 105, 108, 144, 162, 164, 187, 221, 222, 223, 239, 252, 263, 284, 319, 332, 531, 542, 552, 556], "ζ = 3/8*": [-19, 52, 58, 60, 75, 98, 110, 139, 159, 167, 189, 213, 223, 230, 233, 247, 265, 287, 318, 333, 526, 543, 556, 556], "ζ = 1/2": [-20, 54, 58, 66, 80, 90, 112, 136, 157, 168, 191, 208, 224, 228, 239, 239, 266, 289, 318, 333, 525, 544, 555, 558]}}, "density_of_states": {"bin_width_cm-1": 40, "percent_of_modes": [4, 14, 11, 7, 9, 16, 11, 3, 8, 0, 0, 0, 1, 15, 1], "percent_imaginary": 0.2}, "mean_frequency_cm-1": null, "zero_point_energy_meV_per_atom": null, "vibrational_entropy_J_per_K_mol_atoms": null, "isochoric_heat_capacity_J_per_K_mol_atoms": null}, "ground_state": {"method": "r²SCAN", "program": "our DFT code", "energy_above_hull_meV_per_atom": 21, "magnetic_order": "ferromagnetic", "kind_of_order_is_decided_in_this_method": false}, "notes_on_the_results": {"notes": ["There are imaginary modes at 1 of the 6 wavevectors that were calculated. The lowest calculated mode is 20i cm⁻¹ at q = (0, 0, 1/2). It has 54% of its kinetic energy on Pt, 24% on F and 22% on Cl, and moves the atoms mostly along b. So in r²SCAN the crystal would distort at 0 K, but that functional can invent such a mode in a magnetic metal. In our test it gave a stable ferromagnet (hcp Co) a mode of about 250i cm⁻¹ in two codes, where PBEsol has a real one at 266 cm⁻¹.", "The sums over the modes don't count as values, since they need every mode to be real. With every imaginary mode, which is 0.2% of all, taken as a real one of the same size, the sums over the zone give a mean frequency of 236 cm⁻¹, a zero-point energy of 43.9 meV per atom, and at 298 K an entropy of 30.3 and a heat capacity of 21.7 J/(K·mol of atoms). The lowest gap in the spectrum runs from 289 to 318 cm⁻¹.", "It's calculated as a metal, without LO–TO splitting, so if the real crystal has a gap, the top of each band of modes may be too low.", "The forces are those of its calculated ferromagnetic order at 0 K.", "The remaining notes are on the crystal's structure and ground state.", "The crystal's relaxation began in space group P-1 with 8 atoms in the primitive cell, and ended within 0.03 Å of the higher symmetry of space group C2/m.", "The magnetic order is undecided, since the lowest states are too close to rank with confidence."]}, "run_times": {"this_property": ["Our DFT code, r²SCAN single point, 98 runs (spin-polarised): from 17 s (8 atoms, 768 k-points) to 6.5 min (16 atoms, 896 k-points) on 16 vCPUs, summing to 3.2 h.", "phonopy, phonon spectrum and thermal properties from given force constants (8 atoms): 2 s on 4 vCPUs (Intel Xeon).", "phonopy, phonon density of states from given force constants (8 atoms): 2 s on 4 vCPUs (Intel Xeon).", "phonopy, phonon dispersion from given force constants (8 atoms): 1 s on 4 vCPUs (Intel Xeon).", "Together these used 50 vCPU-hours."]}}